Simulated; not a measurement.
{"formula": "Zr3Cu2Ga4", "space_group": "C2/m", "property": "electric field gradients and quadrupole couplings", "method": {"name": "r²SCAN", "program": "dft", "known_error": "In our tests on 74 crystals, 83 quadrupole couplings of various elements lay typically 10% from the measured ones, and within 25% four times in five, though small ones can be far off."}, "notes": ["The gradients are for atoms at rest. Vzz is the tensor's principal value of largest size. A coupling is the size of eQVzz/h, for the isotope's tabulated quadrupole moment Q (Stone, IAEA, INDC(NDS)-0833, 2021). A site's number counts its element's sites in the structure's order."], "values": {"sites": {"Zr1": {"Vzz_1e21_V_per_m2": -7.03, "asymmetry": 0.21, "isotope": "91Zr", "quadrupole_coupling_size_MHz": 29.9, "highest_NQR_line_MHz": 8.9}, "Zr2": {"Vzz_1e21_V_per_m2": -7.27, "asymmetry": 0.09, "isotope": "91Zr", "quadrupole_coupling_size_MHz": 30.9, "highest_NQR_line_MHz": 9.26}, "Cu": {"Vzz_1e21_V_per_m2": 1.69, "asymmetry": 0.49, "Vzz_axis": "at 67° to its shortest bond (to Ga)", "isotope": "63Cu", "quadrupole_coupling_size_MHz": 8.98, "highest_NQR_line_MHz": 4.67}, "Ga1": {"Vzz_1e21_V_per_m2": -6.82, "asymmetry": 0.79, "isotope": "69Ga", "quadrupole_coupling_size_MHz": 28.2, "highest_NQR_line_MHz": 15.5}, "Ga2": {"Vzz_1e21_V_per_m2": -2.89, "asymmetry": 0.18, "isotope": "69Ga", "quadrupole_coupling_size_MHz": 11.9, "highest_NQR_line_MHz": 6.0}}}, "structure": {"cell": {"a": 9.836, "b": 4.181, "c": 7.958, "beta": 112.47}, "sites": [["Zr", "2a", 0, 0, 0], ["Zr", "4i", 0.3509, 0, 0.3225], ["Cu", "4i", 0.3504, 0, 0.6821], ["Ga", "4i", 0.0775, 0, 0.4003], ["Ga", "4i", 0.2858, 0, 0.9403]], "relaxed_in": "r²SCAN", "starting_structure": "a calculated one from the Alexandria database"}, "ground_state": {"method": "r²SCAN", "program": "dft", "energy_above_hull_meV_per_atom": 3, "magnetic_order": "none"}, "notes_on_the_results": {"notes": ["By Löwdin's projections, Cu's d orbitals hold 9.66 electrons, and dxy + dx²−y² − (dxz + dyz)/2 − dz² is −0.05, with z along the axis of Vzz. These counts move charge from anions to cations, so they compare only between sites with like neighbours, and to about 0.03 electron. A positive imbalance makes Vzz more positive, but uneven p orbitals, which aren't counted, often outweigh it.", "At Zr1, Zr2, Ga1 and Ga2, a coarser mesh of k-points may change the gradient by up to a quarter, or by 0.04 × 10²¹ V/m² where it is small."]}, "run_times": {"this_property": ["r²SCAN single point with electric field gradients, 2 runs (9 atoms): 24 s (1,536 k-points) and 36 s (2,800 k-points) on 16 vCPUs (AMD EPYC).", "r²SCAN single point (9 atoms, 675 k-points): 17 s on 16 vCPUs (AMD EPYC).", "Together these used 21 vCPU-minutes."]}}